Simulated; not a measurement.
{"subject": "Segregation of Ni to the coincidence interface of Mo(110) with Ru(0001)", "series": ["Guests at the coincidence interface of Mo(110) with Ru(0001), in which the guest changes", "Ni at the interfaces of Mo (bcc), in which the other material or the faces that meet changes"], "method": "Plane-wave PAW r²SCAN, at a cutoff of 480 eV, with no spin–orbit coupling, zero-point energy or entropy. The periodic cell has 154 sites and one guest for every 1.05 nm² of the interface, 9.5 Å from its images. Its size is fixed, and its second interface, whose atoms are held, is 13.3 Å away across the Mo. The learned potential PET-MAD proposed forms at the interface from 33 starts. r²SCAN relaxed 6 of those forms, mostly the likeliest to be lowest. The perfect crystal, in a cell of 128 sites, was searched likewise. The starts had the guest both on sites and in holes, and an atom that it replaces goes to the perfect crystal. A guest beside a vacancy wasn't tried, and a large one may lie lower there. Nor was it tried on the sites of the Ru or inside that, where it may lie lower. Relaxations ran to 0.015 eV/Å, looser than the program's default, on 4 k-points with a Gaussian smearing of 0.25 eV. Each energy is a single point on 24 k-points, at a smearing of 0.15 eV, with a search for lower electronic states, extrapolated to no smearing. In those the program solves a few k-points and interpolates to the rest, which isn't its default, and the search's trials take a coarser mesh. The other cells' meshes are about as dense. The other methods are such single points on r²SCAN's lowest structures, scaled to their own volume of Mo: PBEsol (360 eV, lengths × 0.9932) and RPBE (360 eV, lengths × 1.008). Neighbours are an element's atoms up to 1.25 times as far as its nearest. A segregation energy is a form's energy less that of the guest's lowest form in the perfect crystal, so a negative one means that the interface binds it. Whether the guest would dissolve or precipitate isn't tested.", "known_errors": "In our tests on 6 cases at interfaces, twice the area moved the lowest segregation energy by 0.04 eV on average (8% of the mean size, and at most 0.11 eV), and the change in the work of separation by 0.07 eV on average (8% of the mean size, and at most 0.18 eV). Harder searches on other potentials found a form over 0.05 eV lower, in the bulk or at the interface, in none of 20 random cases, and on the faces in 4 of 20. None of those tests had a compound wire or SiO2. ", "lab_check": "Too few measurements could be compared to pass or fail our segregation energies at interfaces. Against the only one, a loosely measured enthalpy at Al's interface with Al₂O₃, r²SCAN bound the guest too weakly, by 57% of the measured size.", "clean_interface": {"method": "r²SCAN", "surface_cells_of_wire_and_partner": [15, 16], "angle_between_their_shortest_lattice_vectors_deg": 24.7, "wire_strain_percent": 0, "partner_principal_strains_percent": [3.0, 0.9], "wire_thickness_A": 13.3, "partner_thickness_A": 8.6, "wire_atoms_in_a_full_layer": 15, "wire_atoms_added_at_the_interface": 0, "wires_outer_layers": [{"atoms": 15, "spacing_from_the_partners_first_layer_A": 2.27}], "pairs_across_the_interface": {"Mo-Ru": {"shortest_A": 2.43, "within_3.6_A": {"pairs_per_nm2": 51.3, "mean_A": 2.94}}}, "work_of_separation_J_m2": 4.95, "work_of_parting_one_layer_within_the_wire_J_m2": 5.99, "found_by": "learned potentials' searches over translations and the number of the wire's atoms, with the lowest forms relaxed in r²SCAN. The orientation and termination were chosen, and the interface was kept sharp."}, "in_the_perfect_crystal": [{"form": "in place of Mo", "r²SCAN": {"site_without_the_guest": {"neighbours": "14 Mo at a mean 2.91 Å", "Voronoi_volume_A3": 15.6}, "guest_to_neighbours_A": {"Mo": [2.73, 2.73, 2.73, 2.73, 2.73, 2.74, 2.74, 2.74, 3.09, 3.09, 3.1, 3.1, 3.1, 3.1]}, "guest_Voronoi_volume_A3": 15.5, "largest_move_of_the_host_A": 0.06, "guest_Bader_charge_e": -0.45, "guest_Hirshfeld_moment_muB": 0.0}, "PBEsol": {"guest_Hirshfeld_moment_muB": 0.0}, "RPBE": {"guest_Hirshfeld_moment_muB": 0.0}}], "at_the_interface": [{"form": "in place of Mo, 1.1 Å from the plane", "such_places_per_nm2": 1.9, "r²SCAN": {"site_without_the_guest": {"neighbours": "1 Ru at a mean 2.43 Å and 10 Mo at a mean 2.90 Å", "Voronoi_volume_A3": 15.9}, "guest_off_that_site_A": 0.37, "guest_to_neighbours_A": {"Mo": [2.51, 2.53, 2.7, 2.72, 2.75, 2.75, 2.89, 2.91, 3.05, 3.08], "Ru": [2.53]}, "guest_Voronoi_volume_A3": 15.0, "largest_move_of_the_host_A": 0.2, "guest_Bader_charge_e": -0.49, "guest_Hirshfeld_moment_muB": 0.0, "segregation_energy_eV": -0.76}, "PBEsol": {"guest_Hirshfeld_moment_muB": 0.0}, "RPBE": {"guest_Hirshfeld_moment_muB": 0.0}}, {"form": "in place of Mo, 1.1 Å from the plane (the roomiest site)", "such_places_per_nm2": 0.95, "r²SCAN": {"site_without_the_guest": {"neighbours": "1 Ru at a mean 2.43 Å and 10 Mo at a mean 2.90 Å", "Voronoi_volume_A3": 15.9}, "guest_off_that_site_A": 0.38, "guest_to_neighbours_A": {"Mo": [2.51, 2.52, 2.72, 2.72, 2.74, 2.74, 2.9, 2.9, 3.05, 3.13], "Ru": [2.52]}, "guest_Voronoi_volume_A3": 15.0, "largest_move_of_the_host_A": 0.2, "guest_Bader_charge_e": -0.49, "guest_Hirshfeld_moment_muB": 0.0, "segregation_energy_eV": -0.66}}, {"form": "in place of Mo, 1.1 Å from the plane (the tightest site)", "such_places_per_nm2": 1.9, "r²SCAN": {"site_without_the_guest": {"neighbours": "3 Ru at a mean 2.77 Å and 10 Mo at a mean 2.89 Å", "Voronoi_volume_A3": 15.3}, "guest_to_neighbours_A": {"Mo": [2.62, 2.63, 2.64, 2.68, 2.69, 2.76, 2.97, 3.08, 3.11, 3.25], "Ru": [2.63, 2.79, 2.87]}, "guest_Voronoi_volume_A3": 14.8, "largest_move_of_the_host_A": 0.15, "guest_Bader_charge_e": -0.4, "guest_Hirshfeld_moment_muB": 0.0, "segregation_energy_eV": -0.38}}, {"form": "in place of Mo, 1.2 Å from the plane", "such_places_per_nm2": 0.95, "r²SCAN": {"site_without_the_guest": {"neighbours": "3 Ru at a mean 2.78 Å and 10 Mo at a mean 2.89 Å", "Voronoi_volume_A3": 15.6}, "guest_to_neighbours_A": {"Mo": [2.59, 2.73, 2.73, 2.75, 2.79, 2.79, 2.79, 3.04, 3.04], "Ru": [2.6, 2.85, 2.85]}, "guest_Voronoi_volume_A3": 15.1, "largest_move_of_the_host_A": 0.06, "guest_Bader_charge_e": -0.36, "guest_Hirshfeld_moment_muB": 0.0, "segregation_energy_eV": -0.38}}, {"form": "in place of Mo, 1.1 Å from the plane", "such_places_per_nm2": 1.9, "r²SCAN": {"site_without_the_guest": {"neighbours": "3 Ru at a mean 2.82 Å and 10 Mo at a mean 2.90 Å", "Voronoi_volume_A3": 15.6}, "guest_to_neighbours_A": {"Ru": [2.58, 2.99, 3.09], "Mo": [2.6, 2.61, 2.65, 2.68, 2.69, 2.81, 2.91, 3.1, 3.12, 3.19]}, "guest_Voronoi_volume_A3": 15.1, "largest_move_of_the_host_A": 0.09, "guest_Bader_charge_e": -0.4, "guest_Hirshfeld_moment_muB": 0.0, "segregation_energy_eV": -0.29}}, {"form": "in place of Mo, 1.1 Å from the plane", "such_places_per_nm2": 0.95, "r²SCAN": {"site_without_the_guest": {"neighbours": "10 Mo at a mean 2.90 Å and 3 Ru at a mean 2.77 Å", "Voronoi_volume_A3": 15.4}, "guest_to_neighbours_A": {"Mo": [2.62, 2.63, 2.65, 2.67, 2.7, 2.71, 3.03, 3.04, 3.15, 3.27], "Ru": [2.71, 2.72, 2.95]}, "guest_Voronoi_volume_A3": 14.9, "largest_move_of_the_host_A": 0.08, "guest_Bader_charge_e": -0.38, "guest_Hirshfeld_moment_muB": 0.0, "segregation_energy_eV": -0.21}}], "lowest_form": {"segregation_energy_eV": {"r²SCAN": -0.76, "PBEsol": -0.75, "RPBE": -0.71}, "agreement": "The methods agree on the sign. In r²SCAN, PBEsol and RPBE the interface binds the guest. They span 0.05 eV, or 7% of the largest."}, "cohesion": {"method": "The cell is parted between its two materials by 13 Å of vacuum, with a dipole correction, and relaxed. The change in the work of separation is the guest's energy on the faces less that in its lowest form at the interface (Rice and Wang's measure), so a positive one strengthens it and a negative one embrittles it. This is ideal brittle parting, with no plasticity, and it matters only as far as the guest gathers there. r²SCAN relaxed 3 of the potential's forms on the faces. The two materials stay joined at the cell's second interface.", "lab_check": "This sort missed its lab check, of the sign of a guest's effect on adhesion. With the guest in the lowest form that counted on either face, r²SCAN (in some cases r²SCAN+rVV10) had the right sign in 12 of 13 cases where it lowers a measured adhesion, and in 6 of 11 where it raises one (3 of 11 before we found values on oxides' faces unsound, and stopped counting them). With the guest kept on the wire's face those were 9 of 13 and 9 of 11. Most of the measurements are loose, and a bare face can be far more reactive than a real one.", "with_the_guest_on_the_face_of_the_wire": {"form": "in place of Mo, 0.2 Å beneath the outermost plane of the face of Mo", "r²SCAN": {"site_without_the_guest": {"neighbours": "10 Mo at a mean 2.87 Å"}, "guest_to_neighbours_A": {"Mo": [2.53, 2.54, 2.76, 2.76, 2.76, 2.76, 2.9, 2.9, 3.13, 3.13]}, "largest_move_of_the_host_A": 0.05, "guest_Bader_charge_e": -0.55, "guest_Hirshfeld_moment_muB": 0.0, "change_in_work_function_eV": -0.04, "segregation_energy_eV": -0.77}, "PBEsol": {"guest_Hirshfeld_moment_muB": 0.0}, "RPBE": {"guest_Hirshfeld_moment_muB": 0.0}, "change_in_work_of_separation_eV_per_guest": {"r²SCAN": -0.01, "PBEsol": 0.02, "RPBE": -0.04}, "at_this_coverage": {"r²SCAN": {"J_m2": 0.0, "percent_of_the_clean_work": 0.0}}, "agreement": "In r²SCAN, PBEsol and RPBE the value is within 0.05 eV of zero."}, "with_the_guest_on_the_face_of_the_other_material": {"form": "added, 1.6 Å beyond the outermost plane of the face of Ru", "r²SCAN": {"guest_to_neighbours_A": {"Ru": [2.36, 2.36, 2.36]}, "largest_move_of_the_host_A": 0.17, "guest_Bader_charge_e": -0.01, "guest_Hirshfeld_moment_muB": 0.2, "change_in_work_function_eV": -0.17, "segregation_energy_eV": -0.25}, "PBEsol": {"guest_Hirshfeld_moment_muB": 0.0}, "RPBE": {"guest_Hirshfeld_moment_muB": 0.0}, "change_in_work_of_separation_eV_per_guest": {"r²SCAN": 0.51, "PBEsol": 0.62, "RPBE": 0.45}, "at_this_coverage": {"r²SCAN": {"J_m2": 0.08, "percent_of_the_clean_work": 1.6}}, "agreement": "The methods agree on the sign. In r²SCAN, PBEsol and RPBE it raises the work of this parting, which isn't the easiest. They span 0.17 eV, or 27% of the largest."}}, "structure": {"about": "The lowest form at the interface, relaxed in r²SCAN, in Å, from the guest outwards. The interface is normal to z.", "cell": [[-5.457, -7.718, 0.0], [11.824, -2.573, 0.0], [-0.055, -0.078, 21.991]], "atoms": "Ni 0.00 0.00 0.00; Mo 0.89 1.29 -1.95; Mo -0.95 -1.31 -1.94; Ru 0.28 0.09 2.51; Mo 0.94 -2.51 0.34; Mo -2.70 0.01 0.33; Mo -0.93 2.56 0.36; Mo 2.73 -0.04 0.34; Mo 1.77 -1.27 -1.90; Mo -1.82 1.25 -1.89; Mo 1.76 2.48 0.29; Mo -1.77 -2.50 0.32; Ru -2.27 -1.06 2.61; Ru -2.03 1.63 2.53; Ru -0.04 -2.71 2.61; Ru 0.50 2.82 2.59; Ru 2.46 -1.52 2.56; Ru 2.77 1.26 2.56; Mo -0.05 -0.01 -4.14; Mo 3.60 1.28 -1.91; Mo -0.03 3.84 -1.91; Mo -0.04 -3.85 -1.90; Mo -3.66 -1.30 -1.90; Mo -3.63 2.51 0.32; Mo 3.60 -2.59 0.34; Ru -1.28 0.23 4.67; Mo 2.68 -0.01 -4.14; Ru 0.91 -1.36 4.66; Mo 0.87 -2.59 -4.13; Mo -0.96 2.56 -4.14; Mo -2.78 -0.01 -4.13; Ru 1.19 1.38 4.65; Mo 4.52 -1.29 -1.89; Mo 2.69 -3.86 -1.90; Mo 2.70 3.85 -1.92; Mo -2.75 3.85 -1.89; Mo -4.57 1.27 -1.89; Mo 4.45 2.58 0.31; Ru -4.45 0.59 2.56; Ru -2.54 -3.80 2.46; Mo 1.77 2.57 -4.15; Mo -1.87 -2.59 -4.15; Mo -4.52 -2.69 0.30; Ru -1.82 4.31 2.62; Ru 2.35 -4.21 2.51; Mo -5.50 -0.04 0.34; Mo 5.50 0.07 0.31; Ru -1.57 -2.52 4.73; Ru 4.93 -0.54 2.59; Ru -1.09 2.94 4.74; Ru 3.41 -0.24 4.69; Ru -4.81 -2.06 2.63; Mo 3.59 -2.58 -4.12; Ru -4.35 3.36 2.60; Mo -3.68 2.56 -4.12; Ru -3.80 -0.85 4.71; Ru -3.58 1.89 4.71; Ru 0.75 -4.10 4.68; Ru 5.36 2.28 2.60; Ru 1.40 4.13 4.69; Ru 3.25 -2.95 4.71; Ru 3.72 2.51 4.68; Mo 0.84 1.27 -6.37; Mo -0.98 -1.30 -6.36; Mo 4.50 2.56 -4.14; Mo -4.60 -2.58 -4.13; Mo 1.76 -1.30 -6.37; Mo 6.33 1.28 -1.92; Mo -1.89 1.27 -6.37; Ru 0.31 0.11 6.78; Mo -6.39 -1.30 -1.90; Mo 5.41 -0.01 -4.12; Mo -5.50 -0.01 -4.13; Ru -2.19 -1.06 6.78; Ru -1.99 1.65 6.76; Ru 0.04 -2.68 6.78; Ru 0.50 2.82 6.78; Ru 2.51 -1.53 6.77; Ru -3.38 4.60 4.69; Ru 2.83 1.22 6.74; Mo 3.57 1.27 -6.37; Mo -0.07 3.85 -6.36; Mo -0.07 -3.87 -6.37; Ru -6.99 -0.62 2.59; Mo -3.71 -1.30 -6.37; Ru 5.92 0.83 4.68; Mo 7.22 2.52 0.29; Mo -7.28 -2.52 0.34; Ru -6.08 0.69 4.70; Mo 4.49 -1.30 -6.36; Mo 2.66 3.84 -6.37; Mo 2.66 -3.87 -6.36; Mo -2.80 3.84 -6.36; Mo -4.62 1.27 -6.36; Ru -4.49 0.61 6.75; Ru -2.47 -3.80 6.76; Ru -6.34 -2.05 4.71; Ru -1.79 4.38 6.80; Ru 2.36 -4.22 6.75; Ru 5.02 -0.46 6.76; Ru -4.70 -2.14 6.79; Mo -0.09 -0.02 -8.59; Ru -4.28 3.31 6.78; Mo 7.23 2.56 -4.13; Mo -7.32 -2.58 -4.12; Ru 5.31 2.31 6.78; Ru -1.22 0.20 8.89; Mo 2.64 -0.01 -8.60; Mo 0.83 -2.59 -8.59; Mo -1.00 2.55 -8.59; Ru 0.85 -1.34 8.88; Mo 6.30 1.27 -6.36; Mo -2.82 -0.02 -8.60; Ru 1.33 1.44 8.85; Mo 1.73 2.55 -8.60; Mo -6.43 -1.30 -6.36; Mo -1.91 -2.59 -8.59; Ru -1.55 -2.53 8.97; Ru -1.09 2.93 8.97; Ru 3.47 -0.27 8.89; Mo 3.56 -2.58 -8.58; Ru -3.75 -0.75 8.85; Mo -3.72 2.55 -8.60; Ru -6.99 -0.60 6.79; Ru 0.81 -4.11 8.87; Ru -3.57 1.94 8.94; Mo 4.46 2.56 -8.60; Ru 3.31 -2.90 9.01; Ru 3.80 2.51 8.94; Mo -4.64 -2.59 -8.58; Mo 5.38 -0.01 -8.60; Mo -5.54 -0.01 -8.60; Ru -4.08 -3.57 8.89; Ru -3.36 4.62 8.87; Ru 5.92 0.79 8.84; Ru -6.08 0.70 8.89; Mo -1.00 -1.29 -10.80; Mo 0.72 1.21 -10.83; Mo 1.80 -1.30 -10.82; Ru -6.22 -2.13 8.88; Mo -1.94 1.28 -10.84; Mo 3.51 1.26 -10.85; Mo -0.09 3.86 -10.80; Mo 7.20 2.56 -8.57; Mo -0.13 -3.87 -10.81; Mo -3.77 -1.40 -10.83; Mo -7.37 -2.58 -8.58; Mo 4.46 -1.27 -10.82; Mo 2.60 -3.91 -10.82; Mo 2.64 3.83 -10.84; Mo -2.82 3.82 -10.81; Mo -4.65 1.24 -10.85; Mo 6.32 1.36 -10.81; Mo -6.50 -1.22 -10.82"}, "run_times": ["relaxations with the learned potential PET-MAD, which propose the guest's sites, 3 runs (128 to 154 atoms): 141 to 194 s each on 16 vCPUs (AMD EPYC, Intel Xeon).", "r²SCAN relaxation, 3 runs (128 to 154 atoms): 139 to 568 s each on 8 vCPUs (AMD EPYC).", "r²SCAN relaxation, in which at least one calculation stopped for want of memory, 2 runs: 397 to 424 s each on 8 vCPUs (AMD EPYC).", "r²SCAN relaxation (128 atoms): 18 s on one H200.", "r²SCAN relaxation, 6 runs (129 to 155 atoms): 16 to 63 s each on one H100.", "r²SCAN single point, with a search for lower electronic states, in the DFT code, 10 runs (128 to 155 atoms): 39 to 120 s each on one H100.", "r²SCAN single point, with a search for lower electronic states, in the DFT code (128 atoms): 38 s on one H200.", "PBEsol stresses of the perfect crystal, for its lattice, in the DFT code (1 atoms): 5 s on 16 vCPUs (AMD EPYC).", "PBEsol single point, with a search for lower electronic states, in the DFT code (128 atoms): 30 s on one H200.", "PBEsol single point, with a search for lower electronic states, in the DFT code, 6 runs (128 to 155 atoms): 22 to 43 s each on one H100.", "RPBE stresses of the perfect crystal, for its lattice, in the DFT code (1 atoms): 4 s on 16 vCPUs (AMD EPYC).", "RPBE single point, with a search for lower electronic states, in the DFT code, 2 runs (128 atoms): 15 to 21 s each on one H200.", "r²SCAN relaxation, 6 runs (154 atoms): 673 to 1,071 s each on 16 vCPUs (AMD EPYC, Intel Xeon, Intel Xeon 6975P-C).", "r²SCAN single point, with a search for lower electronic states, in the DFT code (154 atoms): 1,039 s on 16 vCPUs (AMD EPYC).", "RPBE single point, with a search for lower electronic states, in the DFT code, 5 runs (154 to 155 atoms): 29 to 44 s each on one H100.", "r²SCAN relaxation, in which at least one calculation stopped for want of memory, 3 runs: 541 to 815 s each on 16 vCPUs (Intel Xeon 6975P-C)."]}